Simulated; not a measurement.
{"formula": "YSc4In5", "space_group": "P4/mmm", "property": "altermagnetism and spin splitting", "method": {"name": "r²SCAN", "program": "dft", "known_error": "Its classing of a given order agreed with a second analysis for all 137 antiferromagnets in our tests, so it is as sure as the calculated order and structure."}, "notes": ["The remaining notes are on the crystal's structure and ground state.", "r²SCAN can give a metal moments that are too large, or that the real one lacks, and can choose the wrong order."], "caution": "The crystal's structure or ground state is in some doubt; see the notes after the results.", "structure": {"cell": {"a": 3.261, "c": 21.684}, "sites": [["Y", "1a", 0, 0, 0], ["Sc", "2g", 0, 0, 0.2055], ["Sc", "2g", 0, 0, 0.4018], ["In", "1d", 0.5, 0.5, 0.5], ["In", "2h", 0.5, 0.5, 0.1077], ["In", "2h", 0.5, 0.5, 0.3036]], "relaxed_in": "r²SCAN", "starting_structure": "a calculated one from the Alexandria database"}, "values": {"is_altermagnet": false, "largest_spin_moment_within_a_sphere_μB": 0.36}, "ground_state": {"method": "r²SCAN", "program": "dft", "energy_above_hull_meV_per_atom": 15, "magnetic_order": "antiferromagnetic", "kind_of_order_is_decided_in_this_method": false}, "notes_on_the_results": {"notes": ["In the calculated order, spins are parallel out to 3.26 Å, and opposed in all of the Sc1–Sc2 pairs at 4.26 Å and in all of the Sc2–Sc2 pairs at 4.26 Å. An element's sites are numbered as they come in the structure. The real crystal's pattern can be another.", "It isn't an altermagnet, since a translation takes one spin's atoms to the other's, which makes the two spins' bands the same at every k-point. None of the orders that were searched is one.", "The remaining notes are on the crystal's structure and ground state.", "The magnetic order is undecided, since the lowest states are too close to rank with confidence."]}}